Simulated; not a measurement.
{"property": "adsorption energy beyond DFT", "adsorbate": "EtSH", "adsorbate_name": "ethanethiol", "adsorbate_formula": "C2H6S", "surface": "bare monoclinic HfO₂(-111)", "series": ["Adsorption of H2S and the thiols, RSH, on bare monoclinic HfO₂(-111), changing the group R", "Adsorption of ethyl compounds, EtX, on bare monoclinic HfO₂(-111), changing the head group X", "Adsorption of EtSH on bare oxides, changing the oxide", "Adsorption of EtSH on bare HfO₂, changing its form and face", "Adsorption of EtSH on monoclinic HfO₂(-111), changing how the surface is ended"], "definition": "The energy of the slab with one adsorbate, less those of the relaxed clean slab and the free adsorbate, so that a negative one means binding. It has no zero-point, thermal or spin–orbit term.", "slab": "The slab was cut from the bulk crystal, with 3 trilayers, of which the lowest is held. Its back is bare and relaxed. Its cell has 72 O and 36 Hf, and one adsorbate on one side, which is 0.76 per nm².", "structures": "A value beyond DFT is from single points on r²SCAN+rVV10's lattice and structures, and not at its own minimum. The structure with the adsorbate is the lowest found in which it stays whole, from poses that learned potentials proposed. Its S is bonded to 1 Hf of the surface. It donates 1 hydrogen bond.", "methods": {"RPA": "Exact exchange and the RPA's correlation on PBEsol's orbitals, with PAW, cutoffs of 570 eV for the orbitals and 200 eV for the response, and the DFT code's own corrections for that cutoff and for the mesh. It takes the whole slab, without spin, in a cell 24 Å high, with the Γ point, and the free adsorbate in a box. rSE adds renormalised single excitations.", "the functionals": "Plane-wave PAW DFT, with a dipole correction and Gaussian smearing of 0.01 eV, extrapolated to none. r²SCAN+rVV10 relaxed the slabs at a cutoff of 570 eV with the Γ point. rev-vdW-DF2, RPBE-D3, HSE06-D3 and ωB97M-V are self-consistent single points on those structures, at 510 eV (570 for ωB97M-V). D3 is the dftd3 library's, with zero damping for RPBE and Becke–Johnson damping for HSE06. The free adsorbate is in a box, at Γ, relaxed from a conformer that the learned potential OrbMol chose. The DFT code's cutoffs are the middle of a smooth edge, and its single points have its search for lower electronic states. The slab's runs have no spin, and that with the adsorbate was tested for a magnetic state."}, "known_errors": {"beyond DFT": "This sort of face and adsorbate is unchecked against measurements. Against 13 measured energies of small molecules on bare TiO₂, RPA+rSE erred by 0.23 eV (29%) on average, nearly all by binding too strongly, which missed our marks; RPA erred by 0.06 eV (8%) on average, which met our marks; r²SCAN+rVV10 erred by 0.14 eV (18%) in the same cases. rSE can overshoot in bonds to a metal with an empty d shell. In 76 adsorptions on covalent faces, mostly weak ones (with a median of 0.4 eV), correcting a cluster to CCSD(T) moved RPA+rSE by 0.03 eV (6%) on average, and the RPA alone lay 0.09 eV (17%) from the result. In tests of convergence alone, a finer mesh or a higher response cutoff moved the RPA by 0.01 eV (1%) on average.", "the functionals": "Against 25 measured energies of small molecules on bare MgO, TiO₂ and ZnO, r²SCAN+rVV10 passed our check. It missed them by 0.12 eV on average (20% of their mean), always binding too strongly, and changes between like cases by 0.08 eV (23%). The other methods' errors in the energies were 9% in rev-vdW-DF2, 17% in RPBE-D3, 24% in HSE06-D3 and 19% in ωB97M-V. None of those adsorbates had S, so this case counts as unchecked. In 76 adsorptions of molecules on silicon and, less often, its oxide and nitride, mostly weak ones, the mean differences from our values corrected to CCSD(T) were 8% (0.05 eV) for r²SCAN+rVV10, 10% for rev-vdW-DF2, 12% for ωB97M-V, 15% for RPBE-D3 and 17% for HSE06-D3. In 70 random cases, two searches that were at least as thorough as this one differed by over 0.05 eV in five (by up to 1.2 eV, or about 50%), and in a sixth only one of them found a minimum with the molecule whole. So a lower structure is missed in a few per cent or more. In 25 cases, 1.3 to 2 times the area moved the energy by 0.02 eV on average (1%), and 0.19 at most. In 27 cases on nine crystalline faces, a slab half as thick again moved it by 0.01 eV on average (1%) and 0.08 at most, but on rutile TiO₂(110) the thickness moved it by up to 0.3 eV (12%)."}, "notes": ["In r²SCAN+rVV10 the search also met a lower product of a reaction, so the whole adsorbate is at best metastable."], "adsorption_energy_eV": {"RPA+rSE": -1.19, "RPA": -0.96, "r²SCAN+rVV10": -1.18, "rev-vdW-DF2": -1.03, "RPBE-D3": -1.0, "HSE06-D3": -1.25, "ωB97M-V": -1.15}, "agreement": "All the methods agree on the sign.", "parts_of_RPA+rSE_eV": {"without_correlation": 0.28, "RPA_correlation": -1.24, "single_excitations": -0.23}, "structure": {"about": "In Å, from the slab's nearest atom, with z along the outward normal.", "cell_ang": [[11.87, 0.0, 0.0], [-4.945, 11.033, 0.0], [0.0, 0.0, 30.0]], "adsorbate": ["C 0.00 -4.71 2.43", "C 0.22 -3.29 1.96", "S -1.34 -2.44 1.56", "H 0.95 -5.16 2.72", "H -0.66 -4.73 3.30", "H -0.43 -5.34 1.65", "H 0.72 -2.69 2.72", "H 0.87 -3.26 1.07", "H -0.76 -1.30 1.06"], "nearest_atoms_of_the_slab": ["O 0.00 0.00 0.00", "O -0.62 -7.28 0.00", "O -2.71 -0.86 -0.55", "O -0.84 -4.73 -0.93", "O -0.07 -2.41 -1.31", "Hf 1.06 -4.20 -1.47", "Hf -2.08 -2.99 -1.07", "O 2.92 -4.61 -0.56", "Hf -1.49 0.96 -0.93", "Hf 1.13 -0.76 -1.47", "Hf -2.14 -6.41 -0.91", "O -3.29 -4.57 -0.45", "O 2.97 -0.85 -0.45", "O 2.30 -2.64 -2.16", "Hf 4.14 -2.74 -0.91", "O -0.52 0.25 -2.51"]}, "run_times": ["the RPA on PBEsol's orbitals, in the DFT code (117 atoms): 81 s on one H200.", "the RPA on PBEsol's orbitals, in the DFT code (108 atoms): 78 s on one H100.", "the RPA on PBEsol's orbitals, for the free adsorbate, in the DFT code (9 atoms): 20 s on one H200."]}